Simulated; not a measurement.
{"formula": "RbPbRhCl6", "space_group": "P312", "property": "Bader charges", "method": {"name": "r²SCAN+rVV10, with Bader's analysis of the density", "program": "our DFT code", "known_error": "In our tests on over 100 crystals, our DFT code's and VASP's mean charges of an element differed by 0.01 e in the median, and by about 0.3 e at most, in perchlorates, where our DFT code's match a calculation with all the electrons."}, "notes": ["A Bader charge is not an oxidation state: in a salt it's usually smaller, and in an alloy it also counts how the atoms share the space.", "Our own script averages the atoms' charges, and gives any maximum of the density on a bond between two like atoms of a non-metal or metalloid to those atoms.", "The values leave out spin–orbit coupling.", "The remaining notes are on the crystal's structure and ground state.", "In our tests on compounds of Rh, Ir, Pd, Pt or Au with oxygen or a halogen, the gap in r²SCAN+rVV10 was typically 30 to 50% narrower than HSE06's, which may itself be too wide."], "values": {"mean_charges_e": {"Rb": 0.88, "Pb": 1.33, "Rh": 1.05, "Cl": -0.54}, "mean_basin_volumes_Å3": {"Rb": 28.6, "Pb": 25.1, "Rh": 13.3, "Cl": 32.4}}, "structure": {"cell": {"a": 6.936, "c": 6.703}, "sites": [["Rb", "1a", 0, 0, 0], ["Pb", "1d", "1/3", "2/3", 0.5], ["Rh", "1f", "2/3", "1/3", 0.5], ["Cl", "6l", 0.395, 0.0575, 0.7081]], "relaxed_in": "r²SCAN+rVV10", "starting_structure": "a calculated one from the Alexandria database"}, "ground_state": {"method": "r²SCAN+rVV10", "program": "our DFT code", "energy_above_hull_meV_per_atom": 88, "magnetic_order": "none"}, "notes_on_the_results": {"notes": ["The basins leave out 6% of the cell, where the density is under 0.001 electrons per bohr³."]}, "run_times": {"this_property": ["Our DFT code, r²SCAN+rVV10 single point with Bader charges (9 atoms, 150 k-points): 38 s on 4 vCPUs (Intel Xeon)."]}}